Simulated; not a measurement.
{"formula": "Cd4As2I3", "space_group": "Pa-3", "property": "relaxed structure and ground state", "method": {"name": "PBE", "program": "VASP 6.6.1", "in_general": "The crystal is relaxed with density functional theory in VASP, a plane-wave PAW code, using PBE, a GGA functional, with spin. DFT starts from a learned potential's guess (PET-MAD or PET-OMat) where that lies near the starting structure, and from the starting structure too where the guess goes far. A few collinear magnetic orders are tried wherever a moment survives, and the relaxation keeps the starting symmetry unless such an order lowers it. All this is at 0 K, for perfectly ordered crystals, without zero-point energy, spin–orbit coupling, a Hubbard U or long-range dispersion forces. VASP gives the energies, forces and stresses, and our own optimiser moves the atoms and the cell, with the stress corrected for the finite cutoff.", "caveats": ["Spin–orbit coupling, which is left out, may narrow this gap. In our tests on 207 iodides, pooled over methods from PBE and r²SCAN to hybrids and G₀W₀, it took 0.2 eV off the gap in the median, and up to 0.5."]}, "structure": {"cell": {"a": 13.293}, "sites": [["Cd", "8c", 0.2217, 0.2217, 0.2217], ["Cd", "24d", -0.0005, 0.2444, 0.5363], ["As", "8c", 0.1088, 0.1088, 0.1088], ["As", "8c", 0.4466, 0.4466, 0.4466], ["I", "24d", 0.0623, 0.7369, 0.6852]], "relaxed_in": "PBE", "starting_structure": "a measured one from the Crystallography Open Database", "before_relaxation": {"space_group": "Pa-3", "cell": {"a": 12.993}, "sites": [["Cd", "8c", 0.2176, 0.2176, 0.2176], ["Cd", "24d", 0.0048, 0.2417, 0.5341], ["As", "8c", 0.1033, 0.1033, 0.1033], ["As", "8c", 0.4467, 0.4467, 0.4467], ["I", "24d", 0.0631, 0.7433, 0.6862]]}}, "values": {"volume_Å3_per_atom": 32.62, "density_g_per_cm3": 5.54, "formation_energy_eV_per_atom": -0.366, "band_gap_eV": 1.19, "least_direct_gap_eV": 1.19, "magnetic_order": "none"}, "measured": ["Measured at an unlisted temperature: a = 12.993 Å (Gallay et al., Acta Crystallographica B, 1975; COD 1001624). The relaxed volume is 7.1% larger. In the measured cell, the relaxed fractional coordinates put every atom within 0.13 Å of its measured place."], "notes_on_the_results": {"notes": ["Relaxed Cd₄As₂I₃: space group Pa-3, 72 atoms in the primitive cell, 32.62 Å³ per atom, 5.54 g/cm³", "Neighbours: Cd1 has 1 As at 2.60 Å and 3 I at 2.96 Å [CdAsI₃, with angles of 91 and 125°]. Cd2 has 2 As at 2.62 and 2.64 Å (146° apart) and 2 I at 3.07 and 3.30 Å [CdAs₂I₂, with angles of 80 to 146°; 2 more I at 3.79 to 3.82 Å]. As1 has 4 Cd (1 at 2.60 and 3 at 2.62 Å). As2 has 1 As at 2.46 Å and 3 Cd at 2.64 Å. I has 3 Cd (1 at 2.96, 1 at 3.07 and 1 at 3.30 Å). The shortest Cd–Cd distance is 3.87 Å.", "Formation energy: −0.366 eV per atom, from hcp Cd (space group P6_3/mmc), grey As (space group R-3m) and solid I₂ (space group Cmce).", "Magnetism: no moments survive from a start with parallel spins.", "Band gap (PBE): 1.19 eV, direct, at Γ. Spin–orbit coupling, which is left out, may narrow this gap. In our tests on 207 iodides, pooled over methods from PBE and r²SCAN to hybrids and G₀W₀, it took 0.2 eV off the gap in the median, and up to 0.5."]}, "run_times": {"this_calculation": ["The learned potential PET-MAD, first guess at the structure, which DFT may not use (72 atoms): 12 s on 4 vCPUs (Intel Xeon).", "VASP, PBE single point, 2 runs (72 atoms): 21 min (4 k-points, spin-polarised, light settings) and 26 min (3×3×3 k-mesh) on 32 vCPUs.", "The learned potential PET-OMat, finite-difference Hessian to precondition DFT's relaxation (72 atoms): 12 s on 4 vCPUs (Intel Xeon).", "VASP, PBE relaxation (72 atoms, 4 k-points, 3 steps): 34 min on 32 vCPUs (AMD EPYC).", "VASP, PBE single point with band energies (72 atoms, 4 k-points, bands at 8 k-points): 24 min on 32 vCPUs (AMD EPYC).", "Together these used 56 vCPU-hours."]}}